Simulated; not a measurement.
{"formula": "CuNi2Se4", "space_group": "Fd-3m", "property": "orbital make-up of the electronic states", "method": {"name": "r²SCAN, with Löwdin's projections of the states", "program": "our DFT code", "known_error": "In our tests on 61 crystals, our DFT code and VASP agreed within 0.05 eV on a centre and 1 point on a share nine times in ten, but another choice of orbitals often changes a share by 10 to 60% of itself, and typically moves a centre by 0.1 eV, or by 0.3 for an early metal's d and 0.7 for a metal's p."}, "notes": ["Our DFT code projects the states on free atoms' orbitals, made orthogonal by Löwdin's method, and our own script averages over energy, so counts and shares are approximate.", "A shell's centre is the mean energy of the middle 80% of its filled states, over all its element's atoms, and its marks are the means around their 10% and 90% points. Its count includes its share of the bonds, so a formally empty shell has one too.", "Energies are from the Fermi level, and states are counted down to −12 eV, or −17 for Se 4p. A shell may have gaps between its marks, so its centre is a mean and needn't be a level. Weight in a distant band can pull a mark far out, and the centre too.", "Densities of states are of both spins, and are converged to about 5%, except beside narrow peaks and in dips. Those at the Fermi level are averaged over about 0.1 eV, so beside a steep edge they take in its tail.", "The rest of the states lies in shells that aren't named, such as most elements' outer s, or in no orbital, as between the atoms. Most metals' empty p shells aren't projected on, so their neighbours' counts and shares take in part of that weight.", "These states are calculated without spin–orbit coupling, which would split Se 4p.", "The remaining notes are on the crystal's structure and ground state.", "Without a U, r²SCAN can turn an insulating sulfide or selenide with moments into a metal, as r²SCAN did GaV₄S₈ in our tests, though most such metals had no gap in HSE06 either.", "r²SCAN can give a metal moments that are too large, or that the real one lacks, and can choose the wrong order."], "values": {"filled_shells": {"Cu 3d": {"electrons_per_atom": 9.6, "centre_eV": -2.85, "lower_mark_eV": -4.3, "upper_mark_eV": -1.6}, "Ni 3d": {"electrons_per_atom": 8.6, "centre_eV": -2.78, "lower_mark_eV": -4.5, "upper_mark_eV": -1.6}, "Se 4p": {"electrons_per_atom": 4.5, "centre_eV": -3.79, "lower_mark_eV": -6.1, "upper_mark_eV": -1.0}}, "states_at_the_fermi_level_per_eV_per_atom": 0.46, "mean_states_per_eV_per_atom_in_ranges_from_the_fermi_level": {"−1.5 to 0 eV": 0.48, "−0.3 to 0 eV": 0.44, "0 to 0.3 eV": 0.46, "0 to 1.5 eV": 0.6}, "shares_at_the_fermi_level_percent": {"Se 4p": 65, "Ni 3d": 22, "Cu 3d": 8, "the rest": 5}, "states_at_the_fermi_level_per_eV_per_atom_of_its_element": {"Cu 3d": 0.26, "Ni 3d": 0.36, "Se 4p": 0.52}}, "structure": {"origin_choice": 2, "cell": {"a": 10.077}, "sites": [["Cu", "8a", 0.125, 0.125, 0.125], ["Ni", "16d", 0.5, 0.5, 0.5], ["Se", "32e", 0.2607, 0.2607, 0.2607]], "relaxed_in": "r²SCAN", "starting_structure": "a calculated one from the Alexandria database"}, "ground_state": {"method": "r²SCAN", "program": "our DFT code", "energy_above_hull_meV_per_atom": 0, "magnetic_order": "ferromagnetic"}, "notes_on_the_results": {"notes": ["Within 1.5 eV of the Fermi level the density of states, per eV and atom and averaged over about 0.1 eV, is highest (0.83) at the lower end of that range. Within 1.5 eV of the Fermi level it is lowest (0.31) at the upper end of that range."]}, "run_times": {"this_property": ["Our DFT code, r²SCAN single point with density of states (14 atoms, 6×6×6 k-mesh, 12×12×12 k-mesh for the density of states, spin-polarised): 78 s on 16 vCPUs (Intel Xeon)."]}}